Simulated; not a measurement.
{"formula": "TaNb2W", "space_group": "F-43m", "property": "orbital make-up of the electronic states", "method": {"name": "r²SCAN, with Löwdin's projections of the states", "program": "our DFT code", "known_error": "In our tests on 61 crystals, our DFT code and VASP agreed within 0.05 eV on a centre and 1 point on a share nine times in ten, but another choice of orbitals often changes a share by 10 to 60% of itself, and typically moves a centre by 0.1 eV, or by 0.3 for an early metal's d and 0.7 for a metal's p."}, "notes": ["Our DFT code projects the states on free atoms' orbitals, made orthogonal by Löwdin's method, and our own script averages over energy, so counts and shares are approximate.", "A shell's centre is the mean energy of the middle 80% of its filled states, over all its element's atoms, and its marks are the means around their 10% and 90% points. Its count includes its share of the bonds, so a formally empty shell has one too.", "Energies are from the Fermi level, and states are counted down to −17 eV. A shell may have gaps between its marks, so its centre is a mean and needn't be a level. Weight in a distant band can pull a mark far out, and the centre too.", "Densities of states are of both spins, and are converged to about 5%, except beside narrow peaks and in dips. Those at the Fermi level are averaged over about 0.1 eV, so beside a steep edge they take in its tail.", "The rest of the states lies in shells that aren't named, such as most elements' outer s, or in no orbital, as between the atoms. Most metals' empty p shells aren't projected on, so their neighbours' counts and shares take in part of that weight.", "These states are calculated without spin–orbit coupling, which would split Ta 5d and W 5d."], "structure": {"cell": {"a": 6.523}, "sites": [["Ta", "4a", 0, 0, 0], ["Nb", "4b", 0.5, 0.5, 0.5], ["Nb", "4c", 0.25, 0.25, 0.25], ["W", "4d", 0.75, 0.75, 0.75]], "relaxed_in": "r²SCAN", "starting_structure": "a calculated one from the Open Quantum Materials Database"}, "values": {"filled_shells": {"Ta 5d": {"electrons_per_atom": 4.0, "centre_eV": -1.83, "lower_mark_eV": -3.6, "upper_mark_eV": -0.4}, "Nb 4d": {"electrons_per_atom": 4.3, "centre_eV": -1.82, "lower_mark_eV": -3.9, "upper_mark_eV": -0.3}, "W 5d": {"electrons_per_atom": 4.9, "centre_eV": -1.9, "lower_mark_eV": -3.5, "upper_mark_eV": -0.5}}, "states_at_the_fermi_level_per_eV_per_atom": 1.03, "mean_states_per_eV_per_atom_in_ranges_from_the_fermi_level": {"−1.5 to 0 eV": 1.31, "−0.3 to 0 eV": 1.29, "0 to 0.3 eV": 0.9, "0 to 1.5 eV": 0.51}, "shares_at_the_fermi_level_percent": {"Nb 4d": 47, "Ta 5d": 20, "W 5d": 19, "the rest": 14}, "states_at_the_fermi_level_per_eV_per_atom_of_its_element": {"Ta 5d": 0.82, "Nb 4d": 0.97, "W 5d": 0.78}}, "ground_state": {"method": "r²SCAN", "program": "our DFT code", "energy_above_hull_meV_per_atom": 20, "magnetic_order": "none"}, "notes_on_the_results": {"notes": ["Within 1.5 eV of the Fermi level the density of states, per eV and atom and averaged over about 0.1 eV, is highest (1.71) at −0.55 eV. It stays above half of that from −2.03 to +0.18 eV, which reaches beyond those 1.5 eV. Within 1.5 eV of the Fermi level it is lowest (0.33) at +1.00 eV."]}, "run_times": {"this_property": ["Our DFT code, r²SCAN single point with density of states (4 atoms, 10×10×10 k-mesh, 17×17×17 k-mesh for the density of states): 15 s on 4 vCPUs (AMD EPYC)."]}}